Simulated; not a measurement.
{"formula": "CaAg2SiSe4", "space_group": "I222", "property": "point defect", "of": {"defect": "N on Se's site"}, "method": {"name": "r²SCAN+rVV10 supercell at one k-point, searched from several starting structures in PBEsol, corrected for its size, and set against HSE06's band edges", "program": "VASP 6.6.1, with our DFT code for the band edges and the permittivity, and pydefect 0.10.1 for the correction", "known_error": "Twenty-four acceptors' levels were 0.26 eV from measured ones on average, and mostly too deep; formation energies were 0.5 eV off for Schottky and Frenkel pairs, nearly all in halides, and a like calculation of neutral oxygen vacancies was 0.8 eV off."}, "notes": ["Charges from +1 to −1 were calculated, in a supercell of 48 atoms whose images lie 10.4 Å apart. There, at one mean-value k-point, away from Γ, VASP relaxed nine defect structures with PBEsol, and then, with r²SCAN+rVV10, the best at each charge that the defect held. A relaxation stops, often at its first step in the second functional, once it is predicted to gain under 4 meV more in the first or 8 meV in the second, and that gain is counted. One that runs out of steps may have up to 50 meV left. The size correction (after Kumagai and Oba) uses a static permittivity of 11.0 to 18.7 by axis.", "Only the nearest neighbours are listed, so longer bonds may be left out.", "The remaining notes are on the crystal's structure and ground state.", "r²SCAN+rVV10 puts Cu's and Ag's filled d levels too high, so such a compound's gap is typically 0.6 to 1.1 eV too narrow, and can close."], "caution": "Some of these results are doubtful; see the notes after them.", "structure": {"cell": {"a": 7.099, "b": 7.331, "c": 7.322}, "sites": [["Ag", "4g", 0, 0.2983, 0], ["Ca", "2b", 0.5, 0, 0], ["Si", "2c", 0, 0, 0.5], ["Se", "8k", 0.1851, 0.1773, 0.318]], "relaxed_in": "r²SCAN+rVV10", "starting_structure": "a calculated one, made by putting other elements into a structure from the Materials Project or the Crystallography Open Database and relaxing it with the learned potential PET-OMat"}, "values": {"stable_charges": null, "transition_levels": null, "formation_energy_with_fermi_level_at_valence_band_top_eV": null, "formation_energy_with_fermi_level_in_mid_gap_eV": null}, "ground_state": {"method": "r²SCAN+rVV10", "program": "our DFT code", "energy_above_hull_meV_per_atom": 42, "magnetic_order": "none"}, "notes_on_the_results": {"notes": ["The band edges are HSE06's, by our DFT code, 0.8 eV apart. Aligned by the mean electrostatic potential, HSE06's valence-band top lies 0.30 eV below r²SCAN+rVV10's, and its conduction-band bottom 0.18 eV above r²SCAN+rVV10's, whose gap is 0.32 eV with the supercell's settings. Unless it is said below, a deep level stays put while those edges move, so its depth changes by that edge's shift.", "The defect's levels aren't settled, since at a charge of 0 the whole cell rearranged. Started from the same rearrangement, the perfect supercell gains nothing that matters in PBEsol, so the rearrangement is the defect's own, and reaches too far for this cell.", "The study goes on without counting those runs of the defect, so none of the numbers below is settled. That leaves no calculated state at a charge of 0, though one there may be stable. It may lie far lower, so any formation energy below may be far too high, and any charge beyond those that were calculated is a guess. As the Fermi level rises through the gap, the defect's charge goes from 0 to −1. (0/−1) isn't settled: at a charge of 0, a state that holds its hole may be missing. It isn't known whether the defect can turn positive.", "At a charge of −1, it has 1 Si at 1.66 Å, 2 Ag at 2.10 to 2.25 Å and 1 Ca at 2.31 Å, where Se had 1 Si at 2.28 Å, 2 Ag at 2.61 to 2.82 Å and 1 Ca at 3.02 Å, and lies 0.9 Å off the site, and one Ag atom has moved 1.6 Å towards the defect's site.", "Formation energy, not settled: 1.81 eV with the Fermi level in mid-gap (2.19 eV or less at the valence-band top and 1.41 eV at the conduction-band bottom), under the conditions of growth that favour the defect most, with chemical potentials, counted from the elements at 0 K, of −1.24 eV for N and −0.01 eV for Se, in equilibrium with solid SiSe₂ (structure by analogy), solid Ag₈SiSe₆ from Alexandria, solid AgSe₂ (structure by analogy) and solid Si₃N₄ from the Materials Project. These energies put the crystal 42 meV per atom above its competing phases of other formulas, so it is taken as level with them, which narrows the chemical potentials' range or fixes them.", "At a charge of 0 and −1 at least one starting structure didn't settle, or rearranged the whole cell, and is left out.", "These further numbers aren't settled. A state at a charge of 0 isn't counted, since the whole cell rearranged. If it is counted, then by r²SCAN+rVV10's own states, at +1, 0 and −1, (0/−1) lies 3.18 eV inside the valence band, and the uncounted state at a charge of 0 misses being stable by 3.18 eV. A level so far inside a band says little of the defect, since one of its two states is then far from the lowest at its charge."]}, "run_times": {"this_property": ["Our DFT code, r²SCAN single point, 2 runs (8 atoms): 9 s (4×4×4 k-mesh) and 13 s (192 k-points) on 4 vCPUs (AMD EPYC).", "Our DFT code, r²SCAN single point with band energies, 2 runs (8 atoms, 108 k-points): 13 s (bands at 8 k-points) and 32 s (bands at 102 k-points) on 4 vCPUs (AMD EPYC).", "Our DFT code, HSE06 single point, 2 runs (8 atoms, 96 k-points): 8.1 to 8.9 min each on 16 vCPUs.", "Our DFT code, r²SCAN single point with band energies (8 atoms, 108 k-points, bands at 4 k-points): 13 s on 4 vCPUs (AMD EPYC).", "Our DFT code, r²SCAN DFPT Γ-point phonons, permittivity and Born charges with their ground state (8 atoms, 108 k-points, 500-point k-mesh for the density and further k-points of its own for the field's response): 3.3 min on 4 vCPUs (AMD EPYC 9R45).", "pydefect, finite-size charge corrections, 8 runs: 2 s each on 4 vCPUs, summing to 16 s.", "Its runs, timed or not, include those on the perfect crystal, and any on an element, but not those behind its hull of competing phases."]}}